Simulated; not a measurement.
{"fragment": "SiHCl3", "formula": "SiHCl3", "covered_by": "PF3*, 6 in the cell, or 3.8 a nm²", "face": "IrSi(011)", "about": "Part of a network of reactions for the thermal atomic layer deposition of IrSi on itself. The slab was cut from the crystal at rev-vdW-DF2's lattice (a = 5.556, b = 3.295, c = 6.265 Å), and is 7.4 Å thick, with its lowest 50% of atoms held and Si outermost. In rev-vdW-DF2 it had the lowest surface energy, by only 1 to 3%, of 38 endings of 9 low-index faces that aren't polar, each in its smallest cell, at chemical potentials midway between those of the film's equilibria with its two neighbouring solids. In rev-vdW-DF2's tests of this slab with Cl, CO and an adatom, a finer k-mesh than the energies' moved an energy of adsorption by up to 0.03 eV (1.6%), and more held layers by 0.07 eV (4.1%), where the percentages are of those energies' mean size.", "method": "Plane-wave PAW DFT in our DFT code. rev-vdW-DF2 made the structures and vibrations, from starts that learned potentials proposed, and r²SCAN+rVV10, optB88-vdW and RPBE are single points on those structures. optB88-vdW is close kin to rev-vdW-DF2, so their agreement shows little. RPBE has no dispersion, so it binds large fragments too weakly, to the slab and to each other. A star marks what is adsorbed. Energies are electronic, with no zero-point energy unless they say so. PET-MAD ran with D3 dispersion. The slab is Ir48Si48, with its lowest 48 atoms held, in a cell of 1.57 nm² by 25 Å, with a dipole correction. Its k-mesh is 2×2 shifted for structures and 2×2 shifted for energies, which are extrapolated from a Gaussian smearing of 0.2 eV. Each energy had a search for lower electronic states. rev-vdW-DF2's also tested for a magnet, and the other methods have spin only where it found one. In a bond or a structure the slab's atoms are marked (s) and the layer's (l), and z is from the slab's highest atom under the layer alone. Atoms count as bonded within 1.22 times the sum of their covalent radii plus 0.1 Å, and hollows of different stacking aren't told apart. Wavenumbers are with the slab held still, so by the reduced mass the stretch of a bond to one of its atoms is too low, by up to about half where that atom is much the lighter. The layer is held still too, so the stretch of a heavy atom's bond to one of its light atoms can be several times too low. The layer's copies are spectators, and whatever the equation names is added to them. Every structure has that same count, which stay whole on the slab but are arranged anew, and its energy is taken against the layer alone, as its own search arranged it, which needn't be the lowest way. What is added can squeeze the spectators into the rest of a small cell, which can cost more than on a wide face at this coverage. Only a metal atom that is added, bare or in a complex, may bond to spectators, and not if one of its ligands is their like. Any other bond to one counts as another species, and so as another step. Whether such a layer would form, or last at a process's temperature, isn't tested here.", "the_layer_alone_in_rev-vdW-DF2": {"copies_by_their_bonds": {"P to 1 Ir": 6}}, "known_errors": ["Against 9 binding energies of H, O and small molecules on Ru, Rh and Ir, derived from measurements, the mean absolute error was 0.33 eV (29% of the mean size) in rev-vdW-DF2, 0.49 (43%) in r²SCAN+rVV10, 0.33 (29%) in optB88-vdW and 0.29 (25%) in RPBE. In rev-vdW-DF2, all of them were too strong. RPBE's error is mostly that of NH₃ and two alkanes, which it binds too weakly or not at all. In rev-vdW-DF2, 7 differences between them of over 0.2 eV (0.61 on average) were 25% off, and 100% had the right sign. So rev-vdW-DF2 missed our pass mark (0.2 eV and 25%, with differences under 50% off and 85% right in sign). Trends between faces are barely tested. No measured case had a halogen, a precursor or a large ligand, or was on Mo or a compound.", "That check is of clean faces. Among spectators only two values were checked, water's binding among O on Ru and CO's barrier to burning among O on Rh (with 0.44 of a layer, against the measured 0.5), and the mean absolute error was 0.18 eV (20% of the mean size) in rev-vdW-DF2, 0.33 (37%) in r²SCAN+rVV10, 0.18 (21%) in optB88-vdW and 0.27 (30%) in RPBE. These are too few for a pass.", "A lower arrangement may exist. A fragment that is no step's reactant has seldom had such a start.", "Of 161 random states and tops on covered faces, a search twice as long from another seed found one lower by over 0.1 eV for 29 (18%), by 1.12 eV at most, and only a higher one for 25. It found one for 1 of the 2 that had none.", "In 14 random cases with no spin in the narrower cells, VASP's r²SCAN+rVV10 gave the saddles' heights over their two ends within 0.008 eV of this program's on average (1.0% of their mean size), and 0.04 eV at worst."], "search": "The learned potential PET-MAD relaxed 56 starts, and then 48 changes to the lowest. The starts brought the free molecule down onto the layer or into a hole in it, or took its poses from the clean face, so a lower form may lie behind a barrier. Some were set aside, as a spectator broke up (11 starts). Another learned potential relaxed the lowest again. DFT relaxed 6 of the proposed structures.", "reaction": "SiHCl3(g) → SiHCl3*", "its_energy_eV": {"covered": {"rev-vdW-DF2": -0.34, "r²SCAN+rVV10": -0.4, "optB88-vdW": -0.5, "RPBE": 0.2, "range": "0.70 eV, 194% of their mean size (0.16 eV without RPBE)", "signs": "differ, but only by RPBE's"}, "clean": {"rev-vdW-DF2": -0.47, "r²SCAN+rVV10": -0.54, "optB88-vdW": -0.55, "RPBE": 0.25}}, "rise_from_the_clean_face_eV": {"rev-vdW-DF2": 0.13, "r²SCAN+rVV10": 0.15, "optB88-vdW": 0.04, "RPBE": -0.05, "range": "0.20 eV, of values near zero (0.11 eV without RPBE)", "signs": "differ, but only by RPBE's"}, "in_rev-vdW-DF2": {"bonded": "it lies clear of the slab", "bonded_on_the_clean_face": "no bond to the slab", "bonds_to_the_slab_Å": "none, and the nearest contact is 3.38 Å", "own_bonds_Å": {"Cl1–Si2": 2.05, "Si2–H3": 1.48, "Si2–Cl4": 2.04, "Si2–Cl5": 2.04}, "bader_charge_e": 0.03, "bader_charges_e": {"Cl1": -0.72, "Si2": 2.81, "H3": -0.62, "Cl4": -0.72, "Cl5": -0.72}, "work_function_eV": {"the_layer_alone": 5.29, "with_it": 5.4}, "wavenumbers_cm-1": "14 24 33 36 44 51 166 168 239 467 568 571 768 783 2210", "to_the_nearest_spectators_Å": ["Cl1–F(l) 3.21", "Cl4–F(l) 3.34", "Si2–F(l) 3.46"], "structure_Å": "Cl1 0.00 0.00 4.26; Si2 -0.20 -2.04 4.30; H3 -0.42 -2.53 2.92; Cl4 -1.79 -2.53 5.48; Cl5 1.49 -2.89 5.06; F(l) 2.45 -0.88 2.39; F(l) -3.26 -4.02 2.88; F(l) -3.01 -1.33 2.40"}, "run_times": ["a search for a fragment's layers with the learned potential PET-MAD (144 atoms): 4,819 s on 16 vCPUs (AMD EPYC).", "anneals by molecular dynamics, and relaxations with a learned potential, and not DFT (120 atoms): 139 s on one shared H100.", "relaxations with a learned potential, and not DFT, 2 runs (120 to 125 atoms): 2 to 3 s each on one shared H100.", "rev-vdW-DF2 relaxation of a slab in our DFT code, 10 runs (120 to 125 atoms): 153 to 908 s each on 16 vCPUs (AMD EPYC, Intel Xeon).", "rev-vdW-DF2 single point on a slab in our DFT code, with a search for lower electronic states, 3 runs (120 to 125 atoms): 32 to 472 s each on 16 vCPUs (AMD EPYC).", "a search for a fragment's poses with the learned potential PET-MAD (101 atoms): 462 s on 16 vCPUs (AMD EPYC).", "a search for a fragment's poses among spectators with the learned potential PET-MAD (125 atoms): 908 s on 16 vCPUs (Intel Xeon).", "r²SCAN+rVV10 single point on a slab in our DFT code, with a search for lower electronic states, 2 runs (120 to 125 atoms): 251 to 379 s each on 16 vCPUs (AMD EPYC, Intel Xeon).", "optB88-vdW single point on a slab in our DFT code, with a search for lower electronic states, 2 runs (120 to 125 atoms): 44 to 62 s each on 16 vCPUs (AMD EPYC).", "RPBE single point on a slab in our DFT code, with a search for lower electronic states, 2 runs (120 to 125 atoms): 43 to 48 s each on 16 vCPUs (AMD EPYC).", "rev-vdW-DF2 force constants of an adsorbate by finite differences in our DFT code (125 atoms): 1,502 s on 16 vCPUs (Intel Xeon)."]}